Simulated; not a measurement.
{"formula": "RbBeInCl4", "space_group": "P2_1/m", "property": "effective masses", "method": {"name": "r²SCAN+rVV10 without spin–orbit coupling or phonons, as the bare bands' conductivity masses, averaged over each edge's carriers at 300 K", "program": "The DFT code and BoltzTraP2 26.3.1", "known_error": "In our tests against HSE06 with spin–orbit coupling, r²SCAN's mean masses were 8% off for the electrons of 12 semiconductors and 13% off for the holes of nine, which were mostly too light."}, "notes": ["A carrier's mass is the harmonic mean over directions.", "The distance to the next band is the least at one k-point, among the states within 0.1 eV of the edge.", "Spin–orbit coupling on its heavy atoms can change the masses markedly.", "Coordinates of k are in the reciprocal axes of the conventional cell.", "The remaining notes are on the crystal's structure and ground state.", "The gap of a halide in r²SCAN+rVV10 is typically 25 to 35% too narrow, by our tests."], "structure": {"cell": {"a": 6.557, "b": 6.725, "c": 8.986, "beta": 108.33}, "sites": [["Rb", "2e", 0.2124, 0.25, 0.0271], ["Be", "2e", 0.8295, 0.25, 0.2344], ["In", "2e", 0.3042, 0.25, 0.5766], ["Cl", "2e", 0.6076, 0.25, 0.3466], ["Cl", "2e", 0.6927, 0.25, -0.0033], ["Cl", "4f", -0.0256, 0.5091, 0.7027]], "relaxed_in": "r²SCAN+rVV10", "starting_structure": "a calculated one from the Alexandria database"}, "values": {"electron_mass_mₑ": 2.1, "electron_masses_by_direction_mₑ": {"along b": 1.5, "at 4° from the normal to the ab plane": 1.8, "at 4° from a": 4.8}, "electron_density_of_states_mass_mₑ": 2.4, "effective_density_of_conduction_states_at_300_K_per_cm3": 9.3e+19, "conduction_bottom_at": "zone-boundary point k = (0, 0, 0.5)", "distance_to_the_next_conduction_band_eV": 0.33, "hole_mass_mₑ": 1.9, "hole_masses_by_direction_mₑ": {"along b": 0.87, "at 2° from [101]": 2.8, "at 16° from [10−1]": 30}, "hole_density_of_states_mass_mₑ": 6.5, "effective_density_of_valence_states_at_300_K_per_cm3": 4.2e+20, "valence_top_at": "near k = (0.49, 0.43, 0.01)", "distance_to_the_next_valence_band_eV": 0.0}, "ground_state": {"method": "r²SCAN+rVV10", "program": "dft", "energy_above_hull_meV_per_atom": 8, "magnetic_order": "none"}, "notes_on_the_results": {"notes": ["The valence band comes within 0.02 eV of its top at the zone-boundary point k = (0, 0.5, 0.5) too."]}, "run_times": {"this_property": ["r²SCAN+rVV10 single point with band energies, 6 runs (14 atoms, 24 k-points): from 7 s (bands at 251 k-points) to 43 s (bands at 320 k-points) on 16 vCPUs, summing to 2.4 min.", "r²SCAN+rVV10 single point with band energies (14 atoms, 24 k-points, bands at 1 k-point): 12 s on 4 vCPUs (Intel Xeon).", "BoltzTraP2, band interpolation and Boltzmann transport (14 atoms, 4 bands, 770 irreducible k-points): 20 s on 4 vCPUs (Intel Xeon).", "Together these used 41 vCPU-minutes."]}}